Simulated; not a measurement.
{"material": "amorphous Al₀.₈P₀.₂O₁.₇ on Si", "family": "amorphous insulators on silicon, germanium and other cubic channels", "design": {"channel": "Si", "host": "Al", "guest": "P", "share": 0.2, "nitrogen": 0}, "what": "one cell of amorphous Al₀.₈P₀.₂O₁.₇", "formula": "Al35O75P9", "method": "Quenched from the melt with the learned potential PET-MAD, which also gave the vibrations, and relaxed with its cell in r²SCAN (our DFT code). The gap with vibrations is from one snapshot, so its difference from the gap at rest is noisy. A gap is at Γ. It passes over one filled level for every 20 anions, and up to as many empty ones that are spread over fewer than ten atoms. Our DFT code is version 0.2.0, and VASP is version 6.6.1, in our patched build r10. PET-MAD gives forces in two ways, as the gradient of its energy and by a quicker direct prediction, which needn't agree with it. This cell was quenched with the gradient, and the glasses in the method's own check against measurements with the direct forces. The optical permittivity is from r²SCAN in VASP.", "check_against_measurements": {"summary": "This method failed its check, against internal photoemission from one group on 12 channels and photoemission from seven groups on silicon. Between channels, a change in the insulator's conduction edge over the channel's valence edge was 0.68 eV off (root mean square), where 0.5 was allowed and predicting no change gives 0.70. A change of insulator was 0.69 eV off for electrons, against 0.64, and 0.87 for holes, against 0.92. Without silica, both were about twice as far off as predicting no change. Against internal photoemission, the conduction edges of insulators other than silica lay 0.5 eV too low on silicon, on average, and 0.5 eV too high on germanium. Barriers for holes were 0.7 eV too high on average, and Al₂O₃'s and HfO₂'s on silicon 0.9 to 2.3 eV too high. Nine of the alloy channels weren't compared, SiGe among them. The channel's gap, which the barrier for electrons subtracts, is unchecked, as are the density, the permittivity and the bonds.", "properties": {}}, "caveats": ["By our own rule, a cell is partly crystallised if its cations' strongest Bragg peak is over half a perfect crystal's. Glassy ones have 0.15 to 0.4 of it, and some lie between.", "The hybrid's gaps of these glasses can miss those of real films by about 2 eV either way. Silica's is 9.9 eV against a measured 8.9 (Afanas'ev and Stesmans, 2000)."], "quench_ps": 14.7, "partly_crystallised": false, "density_g_cm3": 2.562, "optical_permittivity_zz": 2.341, "gap_ev": {"r2scan": 4.828, "hse06": 5.952, "dielectric_dependent_pbe0": 8.513, "dielectric_dependent_pbe0_with_vibrations": 8.108}, "cations": {"Al": {"anions_around": 4.314, "median_bond_angstrom": 1.786}, "P": {"anions_around": 4.0, "median_bond_angstrom": 1.531}}, "largest_force_left_ev_angstrom": 0.029, "structure_from_learned_potential": {"lattice_angstrom": [[11.646, 0.0, 0.0], [0.0, 11.646, 0.0], [0.0, 0.0, 11.646]], "sites_fractional": [["O", 0.8846, 0.1359, 0.8695], ["O", 0.4699, 0.9188, 0.8143], ["O", 0.4209, 0.8733, 0.044], ["O", 0.1288, 0.5127, 0.1428], ["O", 0.9511, 0.4017, 0.3026], ["O", 0.6906, 0.15, 0.1135], ["O", 0.2634, 0.6709, 0.7872], ["P", 0.9676, 0.4392, 0.9433], ["O", 0.8311, 0.9867, 0.0739], ["O", 0.8173, 0.7661, 0.0609], ["O", 0.4391, 0.4943, 0.9303], ["O", 0.3472, 0.8367, 0.3586], ["O", 0.4815, 0.2248, 0.9838], ["O", 0.2654, 0.6607, 0.0069], ["Al", 0.0055, 0.1315, 0.7786], ["O", 0.3437, 0.418, 0.1441], ["Al", 0.1922, 0.0145, 0.835], ["Al", 0.9726, 0.8647, 0.749], ["O", 0.1581, 0.3939, 0.7232], ["P", 0.825, 0.4131, 0.338], ["O", 0.2564, 0.8979, 0.166], ["Al", 0.421, 0.2194, 0.6643], ["P", 0.5796, 0.9944, 0.3183], ["Al", 0.3583, 0.6223, 0.8943], ["Al", 0.6711, 0.7432, 0.1177], ["O", 0.2837, 0.3157, 0.9723], ["Al", 0.2867, 0.9304, 0.0245], ["O", 0.1215, 0.279, 0.1608], ["O", 0.6114, 0.2675, 0.5238], ["Al", 0.1803, 0.6681, 0.145], ["Al", 0.3563, 0.1858, 0.9204], ["Al", 0.1981, 0.387, 0.084], ["O", 0.8593, 0.857, 0.8414], ["O", 0.3189, 0.6823, 0.5218], ["P", 0.142, 0.1981, 0.2645], ["O", 0.7503, 0.4199, 0.2282], ["Al", 0.9349, 0.6786, 0.0531], ["O", 0.1716, 0.3826, 0.5085], ["O", 0.4951, 0.6923, 0.8853], ["O", 0.7134, 0.6832, 0.2606], ["Al", 0.7807, 0.8894, 0.9611], ["O", 0.2515, 0.2409, 0.3219], ["Al", 0.7561, 0.3852, 0.8035], ["O", 0.1519, 0.074, 0.2201], ["O", 0.6886, 0.9652, 0.2326], ["Al", 0.4436, 0.8077, 0.4748], ["O", 0.7037, 0.2419, 0.8713], ["O", 0.1288, 0.7689, 0.2757], ["O", 0.5284, 0.7671, 0.2056], ["Al", 0.6364, 0.486, 0.1597], ["Al", 0.2946, 0.3217, 0.4431], ["O", 0.4789, 0.0791, 0.6789], ["Al", 0.5781, 0.5687, 0.926], ["Al", 0.709, 0.1906, 0.4433], ["O", 0.5849, 0.375, 0.0719], ["O", 0.074, 0.7315, 0.0378], ["O", 0.7272, 0.3834, 0.6572], ["O", 0.2888, 0.9868, 0.7195], ["Al", 0.1582, 0.7357, 0.8966], ["O", 0.9524, 0.5699, 0.9418], ["O", 0.8113, 0.5261, 0.4024], ["Al", 0.4322, 0.3748, 0.0245], ["Al", 0.195, 0.3085, 0.8363], ["O", 0.4361, 0.8786, 0.6068], ["O", 0.2884, 0.0629, 0.9558], ["O", 0.7523, 0.0956, 0.7028], ["O", 0.0768, 0.755, 0.7567], ["Al", 0.1838, 0.7019, 0.6448], ["Al", 0.572, 0.6687, 0.3117], ["O", 0.9256, 0.6094, 0.1923], ["O", 0.6978, 0.0291, 0.9012], ["O", 0.9302, 0.9102, 0.6031], ["O", 0.3268, 0.4804, 0.6241], ["O", 0.0523, 0.9875, 0.7854], ["P", 0.7606, 0.1178, 0.8323], ["O", 0.8514, 0.1085, 0.2449], ["Al", 0.6276, 0.2395, 0.0119], ["O", 0.1272, 0.5669, 0.6065], ["Al", 0.1383, 0.9238, 0.263], ["O", 0.0421, 0.1985, 0.3503], ["O", 0.3676, 0.4531, 0.4006], ["P", 0.7674, 0.0548, 0.162], ["O", 0.202, 0.8793, 0.9146], ["O", 0.6813, 0.4931, 0.861], ["O", 0.9035, 0.3832, 0.8436], ["P", 0.604, 0.3667, 0.6106], ["O", 0.5138, 0.6718, 0.4485], ["Al", 0.2344, 0.7305, 0.3904], ["O", 0.6102, 0.1132, 0.3618], ["O", 0.0974, 0.4008, 0.94], ["Al", 0.4187, 0.5502, 0.5168], ["O", 0.9246, 0.3983, 0.061], ["Al", 0.3754, 0.5091, 0.2616], ["O", 0.5271, 0.5331, 0.2539], ["O", 0.4749, 0.999, 0.2416], ["O", 0.3289, 0.2349, 0.7832], ["O", 0.6401, 0.8393, 0.9985], ["O", 0.2875, 0.6325, 0.2631], ["O", 0.1303, 0.1733, 0.8453], ["O", 0.3663, 0.235, 0.5324], ["Al", 0.4071, 0.8629, 0.2074], ["Al", 0.9961, 0.842, 0.4755], ["Al", 0.9884, 0.472, 0.1791], ["Al", 0.8487, 0.6545, 0.3223], ["O", 0.0254, 0.9592, 0.3714], ["Al", 0.8698, 0.054, 0.6072], ["O", 0.5698, 0.9018, 0.4096], ["O", 0.6376, 0.6019, 0.062], ["P", 0.4181, 0.9658, 0.7031], ["O", 0.133, 0.7823, 0.5125], ["O", 0.9693, 0.1559, 0.6402], ["O", 0.9007, 0.7549, 0.4101], ["P", 0.196, 0.4561, 0.6143], ["Al", 0.5096, 0.8366, 0.9306], ["O", 0.8246, 0.0891, 0.4675], ["O", 0.7942, 0.3055, 0.4021], ["Al", 0.9416, 0.0883, 0.3647], ["O", 0.528, 0.3202, 0.7077], ["O", 0.5527, 0.4759, 0.5599]]}, "structure_after_r2scan": {"lattice_angstrom": [[11.898, 0.261, 0.242], [0.261, 11.64, -0.132], [0.242, -0.132, 11.353]], "sites_fractional": [["O", 0.872, 0.134, 0.8754], ["O", 0.4752, 0.9293, 0.8186], ["O", 0.4279, 0.8843, 0.0498], ["O", 0.1359, 0.5109, 0.1408], ["O", 0.9484, 0.3949, 0.2932], ["O", 0.684, 0.1548, 0.1325], ["O", 0.2682, 0.6692, 0.7939], ["P", 0.9685, 0.4475, 0.9224], ["O", 0.8194, 0.9896, 0.0602], ["O", 0.8205, 0.7619, 0.0698], ["O", 0.4484, 0.5006, 0.9331], ["O", 0.3545, 0.8291, 0.3671], ["O", 0.4761, 0.2258, 0.9804], ["O", 0.276, 0.6737, 0.0201], ["Al", 0.0006, 0.1342, 0.7895], ["O", 0.3562, 0.4099, 0.1509], ["Al", 0.1876, 0.0211, 0.8494], ["Al", 0.9806, 0.87, 0.7515], ["O", 0.149, 0.3526, 0.6889], ["P", 0.8244, 0.4098, 0.332], ["O", 0.271, 0.9206, 0.1853], ["Al", 0.4133, 0.2141, 0.6553], ["P", 0.5861, 0.9892, 0.3276], ["Al", 0.3643, 0.6287, 0.9001], ["Al", 0.6732, 0.7384, 0.1197], ["O", 0.278, 0.327, 0.9697], ["Al", 0.2932, 0.9417, 0.0354], ["O", 0.1191, 0.2893, 0.1651], ["O", 0.5999, 0.2842, 0.5019], ["Al", 0.1835, 0.6647, 0.1497], ["Al", 0.351, 0.1921, 0.9226], ["Al", 0.2174, 0.3846, 0.1036], ["O", 0.8601, 0.862, 0.8373], ["O", 0.3057, 0.6643, 0.5294], ["P", 0.1327, 0.1973, 0.2625], ["O", 0.7529, 0.4179, 0.2218], ["Al", 0.9399, 0.673, 0.0552], ["O", 0.1744, 0.4002, 0.4801], ["O", 0.4951, 0.6992, 0.8875], ["O", 0.7139, 0.6818, 0.2654], ["Al", 0.7891, 0.8715, 0.9676], ["O", 0.2451, 0.2252, 0.3147], ["Al", 0.7579, 0.3991, 0.7903], ["O", 0.1285, 0.0769, 0.2041], ["O", 0.6923, 0.9597, 0.2341], ["Al", 0.4561, 0.8103, 0.4752], ["O", 0.7082, 0.2689, 0.8633], ["O", 0.1408, 0.7748, 0.2691], ["O", 0.5325, 0.7649, 0.2063], ["Al", 0.6409, 0.4762, 0.1496], ["Al", 0.2958, 0.3158, 0.4304], ["O", 0.4711, 0.071, 0.6626], ["Al", 0.5817, 0.5762, 0.921], ["Al", 0.7102, 0.1945, 0.4446], ["O", 0.5902, 0.367, 0.062], ["O", 0.075, 0.7225, 0.0374], ["O", 0.7152, 0.3727, 0.6474], ["O", 0.2896, 0.9869, 0.7321], ["Al", 0.1646, 0.7436, 0.9028], ["O", 0.9389, 0.5769, 0.9316], ["O", 0.8087, 0.5229, 0.4027], ["Al", 0.4432, 0.3769, 0.0196], ["Al", 0.1867, 0.309, 0.8276], ["O", 0.432, 0.8642, 0.6166], ["O", 0.285, 0.0729, 0.9656], ["O", 0.7474, 0.0956, 0.7058], ["O", 0.087, 0.7619, 0.7626], ["Al", 0.1855, 0.6916, 0.6465], ["Al", 0.5736, 0.6627, 0.3125], ["O", 0.9303, 0.6015, 0.1927], ["O", 0.6664, 0.0833, 0.9149], ["O", 0.936, 0.9117, 0.6053], ["O", 0.3144, 0.4637, 0.6272], ["O", 0.0532, 0.9901, 0.798], ["P", 0.7523, 0.1385, 0.8334], ["O", 0.8529, 0.0972, 0.2425], ["Al", 0.6231, 0.2188, 0.0046], ["O", 0.1196, 0.5582, 0.6301], ["Al", 0.1385, 0.9288, 0.2612], ["O", 0.0362, 0.2004, 0.3561], ["O", 0.3804, 0.4404, 0.4011], ["P", 0.7636, 0.0547, 0.1633], ["O", 0.2019, 0.8876, 0.9343], ["O", 0.6845, 0.5189, 0.8329], ["O", 0.901, 0.3912, 0.8263], ["P", 0.5927, 0.3663, 0.6097], ["O", 0.5076, 0.6662, 0.4509], ["Al", 0.2409, 0.7279, 0.3939], ["O", 0.6165, 0.1024, 0.3808], ["O", 0.095, 0.4225, 0.9001], ["Al", 0.4081, 0.5409, 0.5256], ["O", 0.9388, 0.399, 0.0446], ["Al", 0.3861, 0.5066, 0.2664], ["O", 0.5318, 0.5305, 0.2489], ["O", 0.4821, 0.9991, 0.2562], ["O", 0.3221, 0.2302, 0.7806], ["O", 0.6472, 0.8353, 0.9933], ["O", 0.2871, 0.6225, 0.2705], ["O", 0.1217, 0.1774, 0.8549], ["O", 0.3573, 0.2267, 0.5234], ["Al", 0.4138, 0.8682, 0.2153], ["Al", 0.9977, 0.8375, 0.4725], ["Al", 0.9976, 0.4618, 0.1703], ["Al", 0.8471, 0.651, 0.3248], ["O", 0.0263, 0.9593, 0.3729], ["Al", 0.8704, 0.0551, 0.6112], ["O", 0.5765, 0.8927, 0.4156], ["O", 0.6453, 0.5975, 0.0581], ["P", 0.416, 0.9638, 0.7066], ["O", 0.1304, 0.7744, 0.5108], ["O", 0.9641, 0.1536, 0.649], ["O", 0.9049, 0.7527, 0.4069], ["P", 0.1878, 0.4454, 0.6069], ["Al", 0.5166, 0.8423, 0.9314], ["O", 0.826, 0.0932, 0.4715], ["O", 0.7957, 0.302, 0.3957], ["Al", 0.9405, 0.0897, 0.3637], ["O", 0.5199, 0.3068, 0.7029], ["O", 0.5388, 0.483, 0.5811]]}, "run_times": ["r²SCAN and HSE06 on the channel's crystal in our DFT code (8 atoms): 26 s on 16 vCPUs (Intel Xeon).", "melt and quench of the insulator on the channel with PET-MAD, 10 runs (239 atoms): 562 to 1,714 s each on 16 vCPUs (AMD EPYC, Intel Xeon).", "r²SCAN relaxation of the stack in our DFT code, 10 runs (239 atoms): 91 to 303 s each on 16 vCPUs (AMD EPYC, Intel Xeon).", "melt, quench and vibrations of the glass with PET-MAD, on its energy's gradient, 6 runs (119 atoms): 1,978 to 2,913 s each on 4 vCPUs (Intel Xeon).", "r²SCAN relaxation of the glass in our DFT code, 6 runs (119 atoms): 115 to 256 s each on 16 vCPUs (AMD EPYC).", "levels of the glass in our DFT code, once with HSE06 and twice with dielectric-dependent PBE0, 6 runs (119 atoms): 164 to 231 s each on 16 vCPUs (AMD EPYC)."]}